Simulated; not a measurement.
{"formula": "Cu2CoSnS4", "space_group": "I-42m", "property": "the optical frequencies, with the atoms that move in each", "method": {"name": "lattice dynamics at Γ, starting from the crystal as relaxed in r²SCAN+rVV10", "program": "our DFT code", "run_in": "r²SCAN+rVV10", "as_run": ["Our DFT code calculated the vibrations at Γ from displacements in r²SCAN+rVV10, for the relaxed crystal, in its magnetic order and averaged over that order's domains."], "in_general": "The harmonic frequencies at the zone centre of the primitive cell are calculated in the ground state's own method and magnetic order, for a metal or an insulator. They leave out the longitudinal shift, anharmonicity and the rest of the zone, so they can't show that a crystal is stable. Against 15 or more crystals' measurements, r²SCAN's and HSE06's highest frequency was typically 2 or 3% off, more if soft. Our DFT code gives the force constants, or VASP the forces on displaced atoms, from which our own scripts take them. The scripts impose the crystal's symmetry and the acoustic sum rule, and find the modes."}, "notes": ["Our DFT code calculated the vibrations at Γ from displacements in r²SCAN+rVV10, for the relaxed crystal, in its magnetic order and averaged over that order's domains."], "structure": {"cell": {"a": 5.353, "c": 10.665}, "sites": [["Cu", "4d", 0, 0.5, 0.25], ["Co", "2a", 0, 0, 0], ["Sn", "2b", 0, 0, 0.5], ["S", "8i", 0.2359, 0.2359, 0.1317]], "relaxed_in": "r²SCAN+rVV10", "starting_structure": "a measured one from the Crystallography Open Database"}, "values": {"lowest_optical_vibration_at_Γ_in_cm⁻¹": 80, "highest_vibration_at_Γ_without_the_longitudinal_shift_in_cm⁻¹": 350}, "notes_on_the_results": {"notes": ["Optical vibrations at Γ in cm⁻¹, each with the element that has the largest share of its kinetic energy: 80 (×2, 47% Cu), 89 (89% Cu), 109 (×2, 59% Cu), 110 (48% Sn), 163 (67% Cu), 171 (×2, 39% Cu), 263 (×2, 73% S), 290 (100% S), 293 (100% S), 313 (89% S), 317 (×2, 77% S), 320 (60% S), 322 (100% S), 333 (×2, 82% S), 350 (84% S). In a polar crystal these are the transverse frequencies.", "Each element's frequency in cm⁻¹, if one of its atoms moved in every primitive cell, all in step, with the other atoms held, as a root mean square over sites and directions: Cu 140, Co 201, Sn 165 and S 286. The root mean square of all the frequencies at Γ, with the three acoustic ones as zero, is 233 cm⁻¹."]}, "run_times": {"this_calculation": ["Our DFT code, r²SCAN+rVV10 finite-difference Γ-point phonons with their ground state (16 atoms, 144 k-points, spin-polarised): 2.0 h on 16 vCPUs (Intel Xeon)."]}}